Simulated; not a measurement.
{"formula": "BaCuSF", "space_group": "P4/nmm", "property": "relaxed structure and ground state", "method": {"name": "PBE", "program": "VASP 6.6.1", "in_general": "The crystal is relaxed with density functional theory in VASP, a plane-wave PAW code, using PBE, a GGA functional, with spin. DFT starts from a learned potential's guess (PET-MAD or PET-OMat) where that lies near the starting structure, and from the starting structure too where the guess goes far. A few collinear magnetic orders are tried wherever a moment survives, and the relaxation keeps the starting symmetry unless such an order lowers it. All this is at 0 K, for perfectly ordered crystals, without zero-point energy, spin–orbit coupling, a Hubbard U or long-range dispersion forces. VASP gives the energies, forces and stresses, and our own optimiser moves the atoms and the cell, with the stress corrected for the finite cutoff."}, "values": {"volume_Å3_per_atom": 19.36, "density_g_per_cm3": 5.4, "formation_energy_eV_per_atom": -2.055, "band_gap_eV": 1.61, "least_direct_gap_eV": 1.61, "magnetic_order": "none"}, "structure": {"origin_choice": 2, "cell": {"a": 4.124, "c": 9.108}, "sites": [["Ba", "2c", 0.25, 0.25, 0.3208], ["Cu", "2a", 0.75, 0.25, 0], ["S", "2c", 0.25, 0.25, 0.856], ["F", "2b", 0.75, 0.25, 0.5]], "relaxed_in": "PBE", "starting_structure": "a calculated one from the Materials Project", "before_relaxation": {"space_group": "P4/nmm", "origin_choice": 2, "cell": {"a": 4.13, "c": 9.106}, "sites": [["Ba", "2c", 0.25, 0.25, 0.3199], ["Cu", "2a", 0.75, 0.25, 0], ["S", "2c", 0.25, 0.25, 0.8565], ["F", "2b", 0.75, 0.25, 0.5]]}}, "notes_on_the_results": {"notes": ["Relaxed BaCuSF: space group P4/nmm, 8 atoms in the primitive cell, 19.36 Å³ per atom, 5.40 g/cm³", "Neighbours: Ba has 4 F at 2.63 Å and 4 S at 3.33 Å [BaF₄S₄ square antiprism]. Cu has 4 S at 2.44 Å and 4 Cu at 2.92 Å [CuS₄ tetrahedron, angles 107 to 115°]. S has 4 Cu at 2.44 Å and 4 Ba at 3.33 Å. F has 4 Ba at 2.63 Å. The shortest Ba–Cu distance is 3.58 Å.", "Formation energy: −2.055 eV per atom, from bcc Ba (space group Im-3m), fcc Cu (space group Fm-3m), orthorhombic S₈ (space group Fddd) and F₂ molecules.", "Magnetism: no moments survive from a start with parallel spins.", "Band gap (PBE): 1.61 eV, direct, at Γ."]}, "run_times": {"this_calculation": ["VASP, PBE single point, 2 runs (8 atoms): 26 s (128 k-points) and 33 s (32 k-points, spin-polarised, light settings) on 16 vCPUs.", "The learned potential PET-OMat, finite-difference Hessian to precondition DFT's relaxation (8 atoms): 10 s on 4 vCPUs (AMD EPYC).", "VASP, PBE relaxation (8 atoms, 32 k-points, 3 steps): 48 s on 16 vCPUs (AMD EPYC).", "VASP, PBE single point with band energies (8 atoms, 64 k-points, bands at 66 k-points): 46 s on 16 vCPUs (Intel Xeon).", "Together these used 41 vCPU-minutes."]}}